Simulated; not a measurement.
{"formula": "NH4Li2Be2F7", "space_group": "Pnma", "property": "electric field gradients and quadrupole couplings", "method": {"name": "r²SCAN", "program": "dft", "known_error": "In our tests on 74 crystals, 83 quadrupole couplings of various elements lay typically 10% from the measured ones, and within 25% four times in five, though small ones can be far off."}, "notes": ["The gradients are for atoms at rest. Vzz is the tensor's principal value of largest size. A coupling is the size of eQVzz/h, for the isotope's tabulated quadrupole moment Q (Stone, IAEA, INDC(NDS)-0833, 2021). A site's number counts its element's sites in the structure's order.", "Our tests had no ²H, and no ¹⁴N in a molecule. Where water or a CH₃, NH₃ or NH₄ group turns, a measured coupling is an average, and can be far smaller.", "The remaining notes are on the crystal's structure and ground state.", "The gap in r²SCAN is typically 20 to 30% too narrow, by our tests."], "structure": {"cell": {"a": 10.065, "b": 11.958, "c": 4.85}, "sites": [["Li", "8d", 0.1561, -0.0004, 0.1857], ["Be", "8d", 0.093, 0.1328, 0.6829], ["N", "4c", 0.3521, 0.25, 0.2377], ["H", "4c", 0.2506, 0.25, 0.2533], ["H", "4c", 0.3939, 0.25, 0.4303], ["H", "8d", 0.1165, 0.6814, 0.6302], ["F", "4c", 0.1487, 0.25, 0.7839], ["F", "8d", 0.0544, 0.6247, 0.2395], ["F", "8d", 0.1092, 0.1263, 0.3692], ["F", "8d", 0.1754, 0.0382, 0.8194]], "relaxed_in": "r²SCAN", "starting_structure": "a measured one from the Crystallography Open Database"}, "values": {"sites": {"Li": {"Vzz_1e21_V_per_m2": -0.066, "asymmetry": 0.49, "isotope": "7Li", "quadrupole_coupling_size_MHz": 0.064, "highest_NQR_line_MHz": 0.033}, "Be": {"Vzz_1e21_V_per_m2": 0.162, "asymmetry": 0.7, "isotope": "9Be", "quadrupole_coupling_size_MHz": 0.207, "highest_NQR_line_MHz": 0.112}, "N": {"Vzz_1e21_V_per_m2": -0.36, "asymmetry": 0.43, "Vzz_axis": "at 14° to the line to its nearest atom, an H", "isotope": "14N", "quadrupole_coupling_size_MHz": 0.176, "highest_NQR_line_MHz": 0.151}, "H1": {"Vzz_1e21_V_per_m2": 3.01, "asymmetry": 0.02, "isotope": "2H", "quadrupole_coupling_size_MHz": 0.208, "highest_NQR_line_MHz": 0.157}, "H2": {"Vzz_1e21_V_per_m2": 3.07, "asymmetry": 0.02, "isotope": "2H", "quadrupole_coupling_size_MHz": 0.212, "highest_NQR_line_MHz": 0.16}, "H3": {"Vzz_1e21_V_per_m2": 3.18, "asymmetry": 0.02, "isotope": "2H", "quadrupole_coupling_size_MHz": 0.219, "highest_NQR_line_MHz": 0.166}, "F1": {"Vzz_1e21_V_per_m2": 7.75, "asymmetry": 0.53}, "F2": {"Vzz_1e21_V_per_m2": 5.23, "asymmetry": 0.02}, "F3": {"Vzz_1e21_V_per_m2": 5.26, "asymmetry": 0.1}, "F4": {"Vzz_1e21_V_per_m2": 5.39, "asymmetry": 0.36}}}, "ground_state": {"method": "r²SCAN", "program": "dft", "energy_above_hull_meV_per_atom": 0, "magnetic_order": "none"}, "notes_on_the_results": {"notes": ["By Löwdin's projections, N's p orbital along the axis of Vzz holds 1.41 electrons, and the two across it 1.40 each on average. These counts move charge from anions to cations, so they compare only between sites with like neighbours, and to about 0.03 electron. In our tests an imbalance of under 0.2 electron followed the gradient poorly."]}, "run_times": {"this_property": ["r²SCAN single point with electric field gradients (64 atoms, 72 k-points): 13 s on 16 vCPUs (AMD EPYC).", "r²SCAN single point (64 atoms, 72 k-points): 24 s on 16 vCPUs (AMD EPYC).", "Together these used 9.9 vCPU-minutes."]}}